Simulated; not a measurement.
{"formula": "BaZn", "space_group": "R-3m", "property": "one free layer's structure and bands, and the energy to peel it off the crystal", "method": {"name": "r²SCAN+rVV10", "program": "dft", "known_error": "In our tests its exfoliation energies lay within the wide scatter of measurements for three crystals and 35% under the one measurement for a fourth, and of gapless layers only graphene has been compared, whose work function it put 0.3 eV too low."}, "notes": ["The layer's values leave out spin–orbit coupling.", "The layer was relaxed with about 14 Å of vacuum between its images, keeping its symmetry, and wasn't tested for distortions or unstable vibrations. Its cell is converged to about 0.3% by its stress, with any steps made between relaxations in fixed cells.", "The space group and the ground state are the bulk crystal's, as are the sizes of the errors in the later notes, though their warnings about the method hold for the layer too."], "caution": "Some of these results are doubtful; see the notes after them.", "values": {"exfoliation_energy_meV_per_Å2": 26.1, "exfoliation_energy_meV_per_atom": 122, "layer_band_gap_eV": 0.0, "layer_states_at_fermi_level_per_eV_per_atom": 0.45, "layer_work_function_eV": 2.38, "layer_magnetic_order": null, "layer_thickness_between_outermost_nuclei_Å": 4.13, "layer_strain_when_freed_percent": 0.0, "layer_spacing_in_the_crystal_Å": 8.3, "shortest_contact_between_layers_Å": 4.9}, "structure": {"free_layer": {"layer_group_in_its_standard_setting": "p6/mmm", "cell": {"a": 4.65, "b": 4.65, "gamma": 120.0}, "columns": ["element", "x", "y", "height_Å"], "atoms": [["Ba", 0.0, 0.0, -2.066], ["Ba", 0.0, 0.0, 2.066], ["Zn", 0.3333, 0.6667, 0.0], ["Zn", 0.6667, 0.3333, 0.0]], "relaxed_in": "r²SCAN+rVV10"}, "bulk_crystal": {"cell": {"a": 4.65, "c": 24.914}, "sites": [["Ba", "6c", 0, 0, 0.0843], ["Zn", "6c", 0, 0, 0.3332]], "relaxed_in": "r²SCAN+rVV10", "starting_structure": "a calculated one from the Alexandria database"}}, "ground_state": {"method": "r²SCAN+rVV10", "program": "dft", "energy_above_hull_meV_per_atom": 1, "magnetic_order": "ferrimagnetic"}, "notes_on_the_results": {"notes": ["Those differ slightly, which adds to the error of any difference between the runs, and can by itself fail a check.", "The crystal's moments died in the free layer, and its values are without them. But its runs passed through a lower state on the way, so it may well be magnetic, and no order is given.", "The shortest contact between the crystal's layers is Ba–Ba, which may be partly a chemical bond, unlike those in the van der Waals crystals of our tests.", "The remaining notes are on the crystal's structure and ground state.", "DFT often gives a metal weak moments that the real one lacks, so this one's may not be real."]}, "run_times": {"this_property": ["r²SCAN+rVV10 single point, 2 runs (4 atoms, 1,152 k-points, spin-polarised): 48 to 95 s each on 16 vCPUs (AMD EPYC).", "r²SCAN+rVV10 single point, 5 runs (4 atoms, 144 k-points, cell with vacuum): from 15 s to 80 s (spin-polarised) on 4 vCPUs (AMD EPYC), summing to 5.0 min.", "r²SCAN+rVV10 relaxation in a fixed cell, 4 runs (4 atoms, 144 k-points, spin-polarised, cell with vacuum): from 45 s (3 steps) to 67 s (4 steps) on 16 vCPUs (AMD EPYC), summing to 3.8 min.", "r²SCAN+rVV10 single point with band energies (4 atoms, 144 k-points, bands at 78 k-points, cell with vacuum): 25 s on 4 vCPUs (AMD EPYC).", "Together these used 2.0 vCPU-hours."]}}